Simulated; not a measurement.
{"material": "amorphous Ca₀.₆Al₀.₄O₁.₂ on GaN", "family": "amorphous insulators on GaN and silicon carbide", "design": {"channel": "GaN", "host": "Ca", "guest": "Al", "share": 0.4, "nitrogen": 0}, "what": "one periodic stack of amorphous Ca₀.₆Al₀.₄O₁.₂ and GaN(0001), with two interfaces", "formula": "Al22Ca33Ga120H18N120O75", "method": "Quenched from the melt with the learned potential PET-MAD, and partly relaxed in r²SCAN with the channel's inner planes held. The barriers use this stack's line-up, HSE06 edges for the channel, and dielectric-dependent PBE0 edges for the vibrating glass. The channel is two mirrored halves, whose backs are capped with hydrogen and face each other across a gap.", "check_against_measurements": {"summary": "Barriers for holes were compared with 18 photoemission values from three groups, mostly of simple oxides on GaN. A change of insulator within one group's values was 0.63 eV off, against 1.03 eV for predicting no change, but among the metal oxides alone it was hardly better than predicting no change. Barriers for electrons failed the same check (1.6 eV off, no better than no change), and oxynitrides, the interface's own dipole and the other properties are unchecked.", "properties": {"barrier for holes": {"bar": "missed, with an error in a change of 0.63 eV, where 0.5 was allowed and predicting no change gives 1.03", "least_change_taken_as_resolved": "0.65 eV"}}, "failed": {"barrier for electrons": "an error in a change of 1.63 eV, against a bar of 0.50 and 1.60 for predicting no change"}}, "known_limit": "Against 12 measured cases on GaN and SiC, ten of this method's conduction edges were within about 0.8 eV, as often high as low. MgO's was about 3 eV too low, and that of an oxide of Al and Ti 1.5 eV too high. So a change in the barrier for electrons between insulators was no better than predicting none.", "caveats": ["By our own rule, a cell is partly crystallised if its cations' strongest Bragg peak is over half a perfect crystal's. Glassy ones have 0.15 to 0.4 of it, and some lie between.", "The hybrid's gaps of these glasses can miss those of real films by about 2 eV either way. Silica's is 9.9 eV against a measured 8.9 (Afanas'ev and Stesmans, 2000), and MgO's barriers on GaN are 2.3 eV for holes and 0.1 for electrons, against a measured 1.2 and 2.8 (Supardan and colleagues, 2019)."], "quench_ps": 13.8, "partly_crystallised": false, "strongest_bragg_peak_of_the_cations": 0.148, "barriers_ev": {"electrons": 1.414, "holes": 1.426}, "r2scan_gap_at_one_k_point_ev": 2.263, "largest_force_left_ev_angstrom": 0.038, "structure_from_learned_potential": {"lattice_angstrom": [[9.567, 5.524, 0.0], [-9.567, 5.524, 0.0], [0.0, 0.0, 49.396]], "sites_fractional": [["Ga", 0.0005, 0.4969, 0.5602], ["Ga", 0.1616, 0.8247, 0.5694], ["Ga", 0.0077, 0.9991, 0.5686], ["Ga", 0.1695, 0.3342, 0.5699], ["Ga", 0.3367, 0.6629, 0.57], ["Ga", 0.336, 0.1657, 0.5721], ["Ga", 0.4979, 0.4963, 0.5679], ["Ga", 0.671, 0.8331, 0.5581], ["Ga", 0.4995, 0.9981, 0.5702], ["Ga", 0.6661, 0.3335, 0.5698], ["Ga", 0.8371, 0.6699, 0.5675], ["Ga", 0.8311, 0.1626, 0.5701], ["N", 0.1708, 0.663, 0.5547], ["N", 0.331, 0.9946, 0.5567], ["N", 0.1724, 0.1693, 0.5559], ["N", 0.3345, 0.4988, 0.5549], ["N", 0.5013, 0.8325, 0.555], ["N", 0.5009, 0.331, 0.5555], ["N", 0.6668, 0.663, 0.5537], ["N", 0.8389, 0.0018, 0.5545], ["N", 0.6663, 0.1667, 0.5564], ["N", 0.8334, 0.4995, 0.5549], ["N", 0.0014, 0.8309, 0.5542], ["N", 0.998, 0.3277, 0.5551], ["Ga", 0.1692, 0.6687, 0.5149], ["Ga", 0.3329, 0.0003, 0.5169], ["Ga", 0.169, 0.1677, 0.5165], ["Ga", 0.3332, 0.4996, 0.5159], ["Ga", 0.4973, 0.8336, 0.5149], ["Ga", 0.4991, 0.3316, 0.5162], ["Ga", 0.6661, 0.6634, 0.5141], ["Ga", 0.8373, 0.0033, 0.5146], ["Ga", 0.6663, 0.1667, 0.5165], ["Ga", 0.831, 0.4993, 0.5148], ["Ga", 0.0008, 0.8335, 0.5154], ["Ga", 0.0003, 0.3304, 0.5151], ["N", 0.0, 0.5, 0.5025], ["N", 0.1667, 0.8333, 0.5025], ["N", 0.0, 0.0, 0.5025], ["N", 0.1667, 0.3333, 0.5025], ["N", 0.3333, 0.6667, 0.5025], ["N", 0.3333, 0.1667, 0.5025], ["N", 0.5, 0.5, 0.5025], ["N", 0.6667, 0.8333, 0.5025], ["N", 0.5, 0.0, 0.5025], ["N", 0.6667, 0.3333, 0.5025], ["N", 0.8333, 0.6667, 0.5025], ["N", 0.8333, 0.1667, 0.5025], ["Ga", 0.0, 0.5, 0.4629], ["Ga", 0.1667, 0.8333, 0.4629], ["Ga", 0.0, 0.0, 0.4629], ["Ga", 0.1667, 0.3333, 0.4629], ["Ga", 0.3333, 0.6667, 0.4629], ["Ga", 0.3333, 0.1667, 0.4629], ["Ga", 0.5, 0.5, 0.4629], ["Ga", 0.6667, 0.8333, 0.4629], ["Ga", 0.5, 0.0, 0.4629], ["Ga", 0.6667, 0.3333, 0.4629], ["Ga", 0.8333, 0.6667, 0.4629], ["Ga", 0.8333, 0.1667, 0.4629], ["N", 0.1667, 0.6667, 0.4499], ["N", 0.3333, 1.0, 0.4499], ["N", 0.1667, 0.1667, 0.4499], ["N", 0.3333, 0.5, 0.4499], ["N", 0.5, 0.8333, 0.4499], ["N", 0.5, 0.3333, 0.4499], ["N", 0.6667, 0.6667, 0.4499], ["N", 0.8333, 1.0, 0.4499], ["N", 0.6667, 0.1667, 0.4499], ["N", 0.8333, 0.5, 0.4499], ["N", 0.0, 0.8333, 0.4499], ["N", 1.0, 0.3333, 0.4499], ["Ga", 0.1667, 0.6667, 0.4103], ["Ga", 0.3333, 1.0, 0.4103], ["Ga", 0.1667, 0.1667, 0.4103], ["Ga", 0.3333, 0.5, 0.4103], ["Ga", 0.5, 0.8333, 0.4103], ["Ga", 0.5, 0.3333, 0.4103], ["Ga", 0.6667, 0.6667, 0.4103], ["Ga", 0.8333, 1.0, 0.4103], ["Ga", 0.6667, 0.1667, 0.4103], ["Ga", 0.8333, 0.5, 0.4103], ["Ga", 0.0, 0.8333, 0.4103], ["Ga", 1.0, 0.3333, 0.4103], ["N", 0.0, 0.5, 0.3973], ["N", 0.1667, 0.8333, 0.3973], ["N", 0.0, 0.0, 0.3973], ["N", 0.1667, 0.3333, 0.3973], ["N", 0.3333, 0.6667, 0.3973], ["N", 0.3333, 0.1667, 0.3973], ["N", 0.5, 0.5, 0.3973], ["N", 0.6667, 0.8333, 0.3973], ["N", 0.5, 0.0, 0.3973], ["N", 0.6667, 0.3333, 0.3973], ["N", 0.8333, 0.6667, 0.3973], ["N", 0.8333, 0.1667, 0.3973], ["Ga", 0.0, 0.5, 0.3577], ["Ga", 0.1667, 0.8333, 0.3577], ["Ga", 0.0, 0.0, 0.3577], ["Ga", 0.1667, 0.3333, 0.3577], ["Ga", 0.3333, 0.6667, 0.3577], ["Ga", 0.3333, 0.1667, 0.3577], ["Ga", 0.5, 0.5, 0.3577], ["Ga", 0.6667, 0.8333, 0.3577], ["Ga", 0.5, 0.0, 0.3577], ["Ga", 0.6667, 0.3333, 0.3577], ["Ga", 0.8333, 0.6667, 0.3577], ["Ga", 0.8333, 0.1667, 0.3577], ["N", 0.1667, 0.6667, 0.3447], ["N", 0.3333, 1.0, 0.3447], ["N", 0.1667, 0.1667, 0.3447], ["N", 0.3333, 0.5, 0.3447], ["N", 0.5, 0.8333, 0.3447], ["N", 0.5, 0.3333, 0.3447], ["N", 0.6667, 0.6667, 0.3447], ["N", 0.8333, 1.0, 0.3447], ["N", 0.6667, 0.1667, 0.3447], ["N", 0.8333, 0.5, 0.3447], ["N", 0.0, 0.8333, 0.3447], ["N", 1.0, 0.3333, 0.3447], ["H", 0.3333, 1.0, 0.3241], ["H", 0.1667, 0.1667, 0.3241], ["H", 0.3333, 0.5, 0.3241], ["H", 0.5, 0.8333, 0.3241], ["H", 0.6667, 0.6667, 0.3241], ["H", 0.6667, 0.1667, 0.3241], ["H", 0.8333, 0.5, 0.3241], ["H", 0.0, 0.8333, 0.3241], ["H", 1.0, 0.3333, 0.3241], ["Ga", 0.998, 0.4954, 0.9983], ["Ga", 0.1595, 0.8299, 0.9996], ["Ga", 0.0074, 0.0069, 0.0008], ["Ga", 0.173, 0.3389, 0.9995], ["Ga", 0.3349, 0.6716, 0.9981], ["Ga", 0.3379, 0.163, 0.9971], ["Ga", 0.4974, 0.4991, 0.9999], ["Ga", 0.6692, 0.8305, 0.0029], ["Ga", 0.502, 0.999, 0.0013], ["Ga", 0.6678, 0.3332, 0.9994], ["Ga", 0.8311, 0.6645, 0.0005], ["Ga", 0.8338, 0.1643, 0.0011], ["N", 0.1633, 0.6641, 0.0118], ["N", 0.3313, 0.995, 0.0125], ["N", 0.1771, 0.1736, 0.0125], ["N", 0.3345, 0.5059, 0.0129], ["N", 0.5009, 0.831, 0.0135], ["N", 0.5004, 0.3317, 0.0121], ["N", 0.6658, 0.6628, 0.0138], ["N", 0.837, 0.9993, 0.0141], ["N", 0.6679, 0.1686, 0.0133], ["N", 0.8351, 0.4992, 0.012], ["N", 0.9955, 0.8328, 0.0131], ["N", 0.0012, 0.3322, 0.0126], ["Ga", 0.1664, 0.6662, 0.0517], ["Ga", 0.3327, 0.9997, 0.0521], ["Ga", 0.1693, 0.1685, 0.0521], ["Ga", 0.3336, 0.5012, 0.0522], ["Ga", 0.4991, 0.8321, 0.0528], ["Ga", 0.4995, 0.3325, 0.0518], ["Ga", 0.6664, 0.6656, 0.053], ["Ga", 0.8344, 0.0002, 0.0531], ["Ga", 0.6669, 0.1673, 0.0527], ["Ga", 0.834, 0.4997, 0.0521], ["Ga", 0.9995, 0.8333, 0.0525], ["Ga", 0.0007, 0.3337, 0.0522], ["N", 0.0, 0.5, 0.0655], ["N", 0.1667, 0.8333, 0.0655], ["N", 0.0, 0.0, 0.0655], ["N", 0.1667, 0.3333, 0.0655], ["N", 0.3333, 0.6667, 0.0655], ["N", 0.3333, 0.1667, 0.0655], ["N", 0.5, 0.5, 0.0655], ["N", 0.6667, 0.8333, 0.0655], ["N", 0.5, 0.0, 0.0655], ["N", 0.6667, 0.3333, 0.0655], ["N", 0.8333, 0.6667, 0.0655], ["N", 0.8333, 0.1667, 0.0655], ["Ga", 0.0, 0.5, 0.1052], ["Ga", 0.1667, 0.8333, 0.1052], ["Ga", 0.0, 0.0, 0.1052], ["Ga", 0.1667, 0.3333, 0.1052], ["Ga", 0.3333, 0.6667, 0.1052], ["Ga", 0.3333, 0.1667, 0.1052], ["Ga", 0.5, 0.5, 0.1052], ["Ga", 0.6667, 0.8333, 0.1052], ["Ga", 0.5, 0.0, 0.1052], ["Ga", 0.6667, 0.3333, 0.1052], ["Ga", 0.8333, 0.6667, 0.1052], ["Ga", 0.8333, 0.1667, 0.1052], ["N", 0.1667, 0.6667, 0.1181], ["N", 0.3333, 1.0, 0.1181], ["N", 0.1667, 0.1667, 0.1181], ["N", 0.3333, 0.5, 0.1181], ["N", 0.5, 0.8333, 0.1181], ["N", 0.5, 0.3333, 0.1181], ["N", 0.6667, 0.6667, 0.1181], ["N", 0.8333, 1.0, 0.1181], ["N", 0.6667, 0.1667, 0.1181], ["N", 0.8333, 0.5, 0.1181], ["N", 0.0, 0.8333, 0.1181], ["N", 1.0, 0.3333, 0.1181], ["Ga", 0.1667, 0.6667, 0.1577], ["Ga", 0.3333, 1.0, 0.1577], ["Ga", 0.1667, 0.1667, 0.1577], ["Ga", 0.3333, 0.5, 0.1577], ["Ga", 0.5, 0.8333, 0.1577], ["Ga", 0.5, 0.3333, 0.1577], ["Ga", 0.6667, 0.6667, 0.1577], ["Ga", 0.8333, 1.0, 0.1577], ["Ga", 0.6667, 0.1667, 0.1577], ["Ga", 0.8333, 0.5, 0.1577], ["Ga", 0.0, 0.8333, 0.1577], ["Ga", 1.0, 0.3333, 0.1577], ["N", 0.0, 0.5, 0.1707], ["N", 0.1667, 0.8333, 0.1707], ["N", 0.0, 0.0, 0.1707], ["N", 0.1667, 0.3333, 0.1707], ["N", 0.3333, 0.6667, 0.1707], ["N", 0.3333, 0.1667, 0.1707], ["N", 0.5, 0.5, 0.1707], ["N", 0.6667, 0.8333, 0.1707], ["N", 0.5, 0.0, 0.1707], ["N", 0.6667, 0.3333, 0.1707], ["N", 0.8333, 0.6667, 0.1707], ["N", 0.8333, 0.1667, 0.1707], ["Ga", 0.0, 0.5, 0.2103], ["Ga", 0.1667, 0.8333, 0.2103], ["Ga", 0.0, 0.0, 0.2103], ["Ga", 0.1667, 0.3333, 0.2103], ["Ga", 0.3333, 0.6667, 0.2103], ["Ga", 0.3333, 0.1667, 0.2103], ["Ga", 0.5, 0.5, 0.2103], ["Ga", 0.6667, 0.8333, 0.2103], ["Ga", 0.5, 0.0, 0.2103], ["Ga", 0.6667, 0.3333, 0.2103], ["Ga", 0.8333, 0.6667, 0.2103], ["Ga", 0.8333, 0.1667, 0.2103], ["N", 0.1667, 0.6667, 0.2233], ["N", 0.3333, 1.0, 0.2233], ["N", 0.1667, 0.1667, 0.2233], ["N", 0.3333, 0.5, 0.2233], ["N", 0.5, 0.8333, 0.2233], ["N", 0.5, 0.3333, 0.2233], ["N", 0.6667, 0.6667, 0.2233], ["N", 0.8333, 1.0, 0.2233], ["N", 0.6667, 0.1667, 0.2233], ["N", 0.8333, 0.5, 0.2233], ["N", 0.0, 0.8333, 0.2233], ["N", 1.0, 0.3333, 0.2233], ["H", 0.3333, 1.0, 0.2439], ["H", 0.1667, 0.1667, 0.2439], ["H", 0.3333, 0.5, 0.2439], ["H", 0.5, 0.8333, 0.2439], ["H", 0.6667, 0.6667, 0.2439], ["H", 0.6667, 0.1667, 0.2439], ["H", 0.8333, 0.5, 0.2439], ["H", 0.0, 0.8333, 0.2439], ["H", 1.0, 0.3333, 0.2439], ["O", 0.6002, 0.2353, 0.6686], ["Al", 0.2005, 0.4226, 0.8917], ["Ca", 0.7248, 0.0304, 0.7763], ["O", 0.5979, 0.9367, 0.8155], ["Ca", 0.3327, 0.9111, 0.9398], ["Ca", 0.1811, 0.03, 0.7042], ["O", 0.9488, 0.1586, 0.675], ["Ca", 0.2209, 0.7199, 0.8505], ["O", 0.3602, 0.1631, 0.6084], ["O", 0.3661, 0.5124, 0.9086], ["O", 0.4775, 0.575, 0.7131], ["O", 0.3705, 0.14, 0.9609], ["O", 0.1456, 0.0343, 0.8082], ["O", 0.6116, 0.6071, 0.8225], ["O", 0.1616, 0.9319, 0.9133], ["O", 0.9574, 0.6638, 0.7601], ["O", 0.0035, 0.4777, 0.9599], ["O", 0.6397, 0.3957, 0.7776], ["Al", 0.4802, 0.4926, 0.9296], ["O", 0.6795, 0.3635, 0.6072], ["Al", 0.1788, 0.5188, 0.9492], ["O", 0.5072, 0.9821, 0.6069], ["O", 0.26, 0.5984, 0.7488], ["Ca", 0.8813, 0.0468, 0.8834], ["Ca", 0.9945, 0.9985, 0.7765], ["O", 0.5446, 0.3782, 0.923], ["Al", 0.7861, 0.9926, 0.6723], ["Ca", 0.304, 0.9551, 0.6264], ["Al", 0.2907, 0.054, 0.8266], ["O", 0.6236, 0.9866, 0.6624], ["Ca", 0.2132, 0.7548, 0.7597], ["O", 0.1558, 0.9362, 0.6633], ["Ca", 0.0088, 0.1553, 0.6265], ["Ca", 0.2688, 0.5797, 0.7036], ["Al", 0.5208, 0.2286, 0.9413], ["O", 0.6424, 0.5082, 0.6527], ["Ca", 0.3918, 0.3517, 0.7129], ["Ca", 0.5057, 0.1572, 0.7633], ["O", 0.7125, 0.1743, 0.743], ["O", 0.7996, 0.6501, 0.9625], ["O", 0.1206, 0.7755, 0.7114], ["Al", 0.9469, 0.6618, 0.724], ["O", 0.3106, 0.6796, 0.9604], ["O", 0.0327, 0.041, 0.8565], ["O", 0.2172, 0.4761, 0.8575], ["Al", 0.6724, 0.9873, 0.9526], ["O", 0.9669, 0.1888, 0.7722], ["O", 0.1845, 0.9046, 0.8473], ["Ca", 0.1664, 0.251, 0.8324], ["O", 0.1187, 0.2397, 0.8973], ["O", 0.2957, 0.7418, 0.8083], ["Ca", 0.9218, 0.1656, 0.7259], ["O", 0.4955, 0.5079, 0.9638], ["Al", 0.1298, 0.2977, 0.6808], ["O", 0.4818, 0.6986, 0.658], ["Al", 0.6048, 0.9273, 0.8506], ["O", 0.291, 0.7895, 0.6603], ["O", 0.6672, 0.9647, 0.9173], ["Ca", 0.3457, 0.4962, 0.6326], ["O", 0.2676, 0.2638, 0.6728], ["Ca", 0.7572, 0.6502, 0.7801], ["Ca", 0.5375, 0.7406, 0.8962], ["Al", 0.4394, 0.9065, 0.8009], ["O", 0.8395, 0.2541, 0.9132], ["O", 0.0496, 0.0404, 0.9645], ["O", 0.3137, 0.4022, 0.8011], ["Ca", 0.0134, 0.1914, 0.9401], ["Ca", 0.9615, 0.8188, 0.6331], ["O", 0.5148, 0.5023, 0.605], ["Al", 0.7544, 0.7484, 0.8381], ["O", 0.1336, 0.7791, 0.6052], ["O", 0.4392, 0.8422, 0.7065], ["O", 0.3486, 0.2117, 0.8443], ["O", 0.3948, 0.1512, 0.7249], ["Al", 0.9292, 0.4246, 0.9257], ["O", 0.1307, 0.8327, 0.963], ["Al", 0.0715, 0.9264, 0.9434], ["Ca", 0.5924, 0.8364, 0.6219], ["Ca", 0.5093, 0.7579, 0.7398], ["O", 0.8794, 0.4861, 0.7155], ["O", 0.016, 0.9918, 0.6044], ["O", 0.1557, 0.3271, 0.7165], ["Ca", 0.8256, 0.4029, 0.7566], ["O", 0.8955, 0.7415, 0.8541], ["Ca", 0.4465, 0.2768, 0.6471], ["Al", 0.1379, 0.7788, 0.6754], ["O", 0.5254, 0.1191, 0.916], ["Al", 0.6696, 0.5137, 0.6176], ["O", 0.683, 0.8399, 0.9646], ["O", 0.8735, 0.8456, 0.8112], ["Al", 0.0231, 0.9062, 0.8355], ["O", 0.3536, 0.6685, 0.6064], ["O", 0.9976, 0.64, 0.6585], ["O", 0.7956, 0.8781, 0.6498], ["Al", 0.4597, 0.8303, 0.6723], ["O", 0.7019, 0.8414, 0.8601], ["O", 0.81, 0.6606, 0.6039], ["Ca", 0.5, 0.3772, 0.8132], ["O", 0.8221, 0.1335, 0.9645], ["O", 0.6929, 0.083, 0.8687], ["Al", 0.8343, 0.8623, 0.7263], ["Al", 0.7572, 0.764, 0.9444], ["O", 0.1621, 0.3527, 0.6061], ["O", 0.5255, 0.9876, 0.9649], ["Al", 0.6722, 0.1195, 0.9025], ["Ca", 0.946, 0.7401, 0.8965], ["O", 0.8544, 0.5268, 0.9177], ["Ca", 0.647, 0.6754, 0.6804], ["O", 0.9056, 0.8761, 0.9253], ["O", 0.4721, 0.9197, 0.7661], ["O", 0.6756, 0.3448, 0.961], ["Ca", 0.3936, 0.6033, 0.8244], ["O", 0.8284, 0.7146, 0.7124], ["O", 0.7472, 0.8377, 0.7579], ["O", 0.7496, 0.9259, 0.7055], ["O", 0.8247, 0.1447, 0.6066], ["O", 0.1111, 0.4869, 0.9145], ["Ca", 0.2298, 0.1116, 0.8844], ["Ca", 0.6654, 0.1685, 0.6298], ["Ca", 0.1885, 0.3875, 0.7641], ["Ca", 0.5567, 0.094, 0.705], ["O", 0.1793, 0.3711, 0.9623], ["O", 0.4385, 0.8, 0.8627], ["O", 0.0041, 0.0019, 0.7308], ["O", 0.6496, 0.6423, 0.92], ["Ca", 0.1447, 0.6047, 0.6305], ["Al", 0.7164, 0.498, 0.9399], ["O", 0.4184, 0.0542, 0.8063], ["Ca", 0.7965, 0.4542, 0.6743], ["O", 0.1638, 0.4504, 0.6638]]}, "structure_after_r2scan": {"lattice_angstrom": [[9.567, 5.524, 0.0], [-9.567, 5.524, 0.0], [0.0, 0.0, 49.396]], "sites_fractional": [["Ga", 0.9993, 0.4973, 0.5605], ["Ga", 0.159, 0.8246, 0.5692], ["Ga", 0.0055, 0.9994, 0.5686], ["Ga", 0.1675, 0.3348, 0.5699], ["Ga", 0.3347, 0.6634, 0.57], ["Ga", 0.334, 0.1662, 0.572], ["Ga", 0.4951, 0.4958, 0.5679], ["Ga", 0.6695, 0.833, 0.5583], ["Ga", 0.4977, 0.9986, 0.57], ["Ga", 0.6646, 0.3346, 0.5699], ["Ga", 0.8346, 0.6697, 0.5679], ["Ga", 0.8296, 0.1632, 0.5701], ["N", 0.1692, 0.6635, 0.5546], ["N", 0.329, 0.995, 0.5566], ["N", 0.1707, 0.1697, 0.5559], ["N", 0.3326, 0.4993, 0.5549], ["N", 0.5001, 0.833, 0.555], ["N", 0.4994, 0.3313, 0.5555], ["N", 0.6645, 0.6626, 0.5539], ["N", 0.837, 0.0019, 0.5545], ["N", 0.6648, 0.1676, 0.5564], ["N", 0.8322, 0.5001, 0.5551], ["N", 0.9987, 0.8309, 0.5543], ["N", 0.9963, 0.3281, 0.555], ["Ga", 0.169, 0.6686, 0.515], ["Ga", 0.3325, 0.0004, 0.5169], ["Ga", 0.1689, 0.1679, 0.5166], ["Ga", 0.3329, 0.4996, 0.516], ["Ga", 0.4971, 0.8336, 0.515], ["Ga", 0.4989, 0.3316, 0.5163], ["Ga", 0.6659, 0.6633, 0.5143], ["Ga", 0.8372, 0.0034, 0.5148], ["Ga", 0.6662, 0.167, 0.5166], ["Ga", 0.8309, 0.4995, 0.515], ["Ga", 0.0004, 0.8336, 0.5155], ["Ga", 0.0001, 0.3305, 0.5152], ["N", 0.0, 0.5, 0.5025], ["N", 0.1667, 0.8333, 0.5025], ["N", 0.0, 0.0, 0.5025], ["N", 0.1667, 0.3333, 0.5025], ["N", 0.3333, 0.6667, 0.5025], ["N", 0.3333, 0.1667, 0.5025], ["N", 0.5, 0.5, 0.5025], ["N", 0.6667, 0.8333, 0.5025], ["N", 0.5, 0.0, 0.5025], ["N", 0.6667, 0.3333, 0.5025], ["N", 0.8333, 0.6667, 0.5025], ["N", 0.8333, 0.1667, 0.5025], ["Ga", 0.0, 0.5, 0.4629], ["Ga", 0.1667, 0.8333, 0.4629], ["Ga", 0.0, 0.0, 0.4629], ["Ga", 0.1667, 0.3333, 0.4629], ["Ga", 0.3333, 0.6667, 0.4629], ["Ga", 0.3333, 0.1667, 0.4629], ["Ga", 0.5, 0.5, 0.4629], ["Ga", 0.6667, 0.8333, 0.4629], ["Ga", 0.5, 0.0, 0.4629], ["Ga", 0.6667, 0.3333, 0.4629], ["Ga", 0.8333, 0.6667, 0.4629], ["Ga", 0.8333, 0.1667, 0.4629], ["N", 0.1667, 0.6667, 0.4499], ["N", 0.3333, 1.0, 0.4499], ["N", 0.1667, 0.1667, 0.4499], ["N", 0.3333, 0.5, 0.4499], ["N", 0.5, 0.8333, 0.4499], ["N", 0.5, 0.3333, 0.4499], ["N", 0.6667, 0.6667, 0.4499], ["N", 0.8333, 1.0, 0.4499], ["N", 0.6667, 0.1667, 0.4499], ["N", 0.8333, 0.5, 0.4499], ["N", 0.0, 0.8333, 0.4499], ["N", 1.0, 0.3333, 0.4499], ["Ga", 0.1667, 0.6667, 0.4103], ["Ga", 0.3333, 1.0, 0.4103], ["Ga", 0.1667, 0.1667, 0.4103], ["Ga", 0.3333, 0.5, 0.4103], ["Ga", 0.5, 0.8333, 0.4103], ["Ga", 0.5, 0.3333, 0.4103], ["Ga", 0.6667, 0.6667, 0.4103], ["Ga", 0.8333, 1.0, 0.4103], ["Ga", 0.6667, 0.1667, 0.4103], ["Ga", 0.8333, 0.5, 0.4103], ["Ga", 0.0, 0.8333, 0.4103], ["Ga", 1.0, 0.3333, 0.4103], ["N", 0.0, 0.5, 0.3973], ["N", 0.1667, 0.8333, 0.3973], ["N", 0.0, 0.0, 0.3973], ["N", 0.1667, 0.3333, 0.3973], ["N", 0.3333, 0.6667, 0.3973], ["N", 0.3333, 0.1667, 0.3973], ["N", 0.5, 0.5, 0.3973], ["N", 0.6667, 0.8333, 0.3973], ["N", 0.5, 0.0, 0.3973], ["N", 0.6667, 0.3333, 0.3973], ["N", 0.8333, 0.6667, 0.3973], ["N", 0.8333, 0.1667, 0.3973], ["Ga", 0.0, 0.5, 0.3577], ["Ga", 0.1667, 0.8333, 0.3577], ["Ga", 0.0, 0.0, 0.3577], ["Ga", 0.1667, 0.3333, 0.3577], ["Ga", 0.3333, 0.6667, 0.3577], ["Ga", 0.3333, 0.1667, 0.3577], ["Ga", 0.5, 0.5, 0.3577], ["Ga", 0.6667, 0.8333, 0.3577], ["Ga", 0.5, 0.0, 0.3577], ["Ga", 0.6667, 0.3333, 0.3577], ["Ga", 0.8333, 0.6667, 0.3577], ["Ga", 0.8333, 0.1667, 0.3577], ["N", 0.1667, 0.6667, 0.3447], ["N", 0.3333, 1.0, 0.3447], ["N", 0.1667, 0.1667, 0.3447], ["N", 0.3333, 0.5, 0.3447], ["N", 0.5, 0.8333, 0.3447], ["N", 0.5, 0.3333, 0.3447], ["N", 0.6667, 0.6667, 0.3447], ["N", 0.8333, 1.0, 0.3447], ["N", 0.6667, 0.1667, 0.3447], ["N", 0.8333, 0.5, 0.3447], ["N", 0.0, 0.8333, 0.3447], ["N", 1.0, 0.3333, 0.3447], ["H", 0.3333, 1.0, 0.3241], ["H", 0.1667, 0.1667, 0.3241], ["H", 0.3333, 0.5, 0.3241], ["H", 0.5, 0.8333, 0.3241], ["H", 0.6667, 0.6667, 0.3241], ["H", 0.6667, 0.1667, 0.3241], ["H", 0.8333, 0.5, 0.3241], ["H", 0.0, 0.8333, 0.3241], ["H", 1.0, 0.3333, 0.3241], ["Ga", 0.9979, 0.4975, 0.9987], ["Ga", 0.1595, 0.8316, 0.9996], ["Ga", 0.0074, 0.0086, 0.0009], ["Ga", 0.1727, 0.3409, 0.9997], ["Ga", 0.3348, 0.6734, 0.9984], ["Ga", 0.337, 0.1653, 0.9974], ["Ga", 0.4971, 0.5019, 0.9998], ["Ga", 0.6689, 0.833, 0.0028], ["Ga", 0.5017, 0.0009, 0.0013], ["Ga", 0.6672, 0.3346, 0.9998], ["Ga", 0.8303, 0.6664, 0.0007], ["Ga", 0.8341, 0.1667, 0.001], ["N", 0.1632, 0.666, 0.0121], ["N", 0.3313, 0.9972, 0.0125], ["N", 0.1767, 0.1757, 0.0127], ["N", 0.3345, 0.5077, 0.0131], ["N", 0.501, 0.8331, 0.0135], ["N", 0.5004, 0.3343, 0.0121], ["N", 0.6656, 0.6654, 0.0139], ["N", 0.8371, 0.0013, 0.014], ["N", 0.668, 0.1702, 0.0133], ["N", 0.8346, 0.5011, 0.0121], ["N", 0.9955, 0.8344, 0.0131], ["N", 0.0009, 0.3341, 0.0128], ["Ga", 0.1663, 0.6665, 0.0518], ["Ga", 0.3327, 0.9999, 0.0521], ["Ga", 0.1693, 0.1689, 0.0522], ["Ga", 0.3335, 0.5014, 0.0523], ["Ga", 0.4991, 0.8324, 0.0528], ["Ga", 0.4994, 0.333, 0.0518], ["Ga", 0.6663, 0.6659, 0.053], ["Ga", 0.8344, 0.0005, 0.053], ["Ga", 0.6669, 0.1674, 0.0527], ["Ga", 0.8339, 0.5, 0.0522], ["Ga", 0.9994, 0.8335, 0.0525], ["Ga", 0.0006, 0.3338, 0.0523], ["N", 0.0, 0.5, 0.0655], ["N", 0.1667, 0.8333, 0.0655], ["N", 0.0, 0.0, 0.0655], ["N", 0.1667, 0.3333, 0.0655], ["N", 0.3333, 0.6667, 0.0655], ["N", 0.3333, 0.1667, 0.0655], ["N", 0.5, 0.5, 0.0655], ["N", 0.6667, 0.8333, 0.0655], ["N", 0.5, 0.0, 0.0655], ["N", 0.6667, 0.3333, 0.0655], ["N", 0.8333, 0.6667, 0.0655], ["N", 0.8333, 0.1667, 0.0655], ["Ga", 0.0, 0.5, 0.1052], ["Ga", 0.1667, 0.8333, 0.1052], ["Ga", 0.0, 0.0, 0.1052], ["Ga", 0.1667, 0.3333, 0.1052], ["Ga", 0.3333, 0.6667, 0.1052], ["Ga", 0.3333, 0.1667, 0.1052], ["Ga", 0.5, 0.5, 0.1052], ["Ga", 0.6667, 0.8333, 0.1052], ["Ga", 0.5, 0.0, 0.1052], ["Ga", 0.6667, 0.3333, 0.1052], ["Ga", 0.8333, 0.6667, 0.1052], ["Ga", 0.8333, 0.1667, 0.1052], ["N", 0.1667, 0.6667, 0.1181], ["N", 0.3333, 1.0, 0.1181], ["N", 0.1667, 0.1667, 0.1181], ["N", 0.3333, 0.5, 0.1181], ["N", 0.5, 0.8333, 0.1181], ["N", 0.5, 0.3333, 0.1181], ["N", 0.6667, 0.6667, 0.1181], ["N", 0.8333, 1.0, 0.1181], ["N", 0.6667, 0.1667, 0.1181], ["N", 0.8333, 0.5, 0.1181], ["N", 0.0, 0.8333, 0.1181], ["N", 1.0, 0.3333, 0.1181], ["Ga", 0.1667, 0.6667, 0.1577], ["Ga", 0.3333, 1.0, 0.1577], ["Ga", 0.1667, 0.1667, 0.1577], ["Ga", 0.3333, 0.5, 0.1577], ["Ga", 0.5, 0.8333, 0.1577], ["Ga", 0.5, 0.3333, 0.1577], ["Ga", 0.6667, 0.6667, 0.1577], ["Ga", 0.8333, 1.0, 0.1577], ["Ga", 0.6667, 0.1667, 0.1577], ["Ga", 0.8333, 0.5, 0.1577], ["Ga", 0.0, 0.8333, 0.1577], ["Ga", 1.0, 0.3333, 0.1577], ["N", 0.0, 0.5, 0.1707], ["N", 0.1667, 0.8333, 0.1707], ["N", 0.0, 0.0, 0.1707], ["N", 0.1667, 0.3333, 0.1707], ["N", 0.3333, 0.6667, 0.1707], ["N", 0.3333, 0.1667, 0.1707], ["N", 0.5, 0.5, 0.1707], ["N", 0.6667, 0.8333, 0.1707], ["N", 0.5, 0.0, 0.1707], ["N", 0.6667, 0.3333, 0.1707], ["N", 0.8333, 0.6667, 0.1707], ["N", 0.8333, 0.1667, 0.1707], ["Ga", 0.0, 0.5, 0.2103], ["Ga", 0.1667, 0.8333, 0.2103], ["Ga", 0.0, 0.0, 0.2103], ["Ga", 0.1667, 0.3333, 0.2103], ["Ga", 0.3333, 0.6667, 0.2103], ["Ga", 0.3333, 0.1667, 0.2103], ["Ga", 0.5, 0.5, 0.2103], ["Ga", 0.6667, 0.8333, 0.2103], ["Ga", 0.5, 0.0, 0.2103], ["Ga", 0.6667, 0.3333, 0.2103], ["Ga", 0.8333, 0.6667, 0.2103], ["Ga", 0.8333, 0.1667, 0.2103], ["N", 0.1667, 0.6667, 0.2233], ["N", 0.3333, 1.0, 0.2233], ["N", 0.1667, 0.1667, 0.2233], ["N", 0.3333, 0.5, 0.2233], ["N", 0.5, 0.8333, 0.2233], ["N", 0.5, 0.3333, 0.2233], ["N", 0.6667, 0.6667, 0.2233], ["N", 0.8333, 1.0, 0.2233], ["N", 0.6667, 0.1667, 0.2233], ["N", 0.8333, 0.5, 0.2233], ["N", 0.0, 0.8333, 0.2233], ["N", 1.0, 0.3333, 0.2233], ["H", 0.3333, 1.0, 0.2439], ["H", 0.1667, 0.1667, 0.2439], ["H", 0.3333, 0.5, 0.2439], ["H", 0.5, 0.8333, 0.2439], ["H", 0.6667, 0.6667, 0.2439], ["H", 0.6667, 0.1667, 0.2439], ["H", 0.8333, 0.5, 0.2439], ["H", 0.0, 0.8333, 0.2439], ["H", 1.0, 0.3333, 0.2439], ["O", 0.5934, 0.2365, 0.668], ["Al", 0.202, 0.4331, 0.8922], ["Ca", 0.7138, 0.0446, 0.7757], ["O", 0.5897, 0.9505, 0.8153], ["Ca", 0.3331, 0.9156, 0.9394], ["Ca", 0.17, 0.0375, 0.7037], ["O", 0.9415, 0.1661, 0.6744], ["Ca", 0.219, 0.7418, 0.8511], ["O", 0.3543, 0.1635, 0.6084], ["O", 0.3672, 0.5228, 0.9088], ["O", 0.4691, 0.5843, 0.7136], ["O", 0.3677, 0.1455, 0.9609], ["O", 0.1411, 0.0483, 0.8075], ["O", 0.6083, 0.6229, 0.8221], ["O", 0.1604, 0.9349, 0.9131], ["O", 0.9495, 0.6731, 0.76], ["O", 0.0026, 0.4815, 0.9603], ["O", 0.6297, 0.4081, 0.7769], ["Al", 0.4832, 0.5043, 0.9296], ["O", 0.677, 0.3659, 0.6073], ["Al", 0.1781, 0.5227, 0.9496], ["O", 0.5029, 0.984, 0.6067], ["O", 0.2519, 0.6113, 0.7486], ["Ca", 0.879, 0.0664, 0.8824], ["Ca", 0.9865, 0.0174, 0.7769], ["O", 0.5466, 0.388, 0.9237], ["Al", 0.7802, 0.9985, 0.6721], ["Ca", 0.2982, 0.9559, 0.6261], ["Al", 0.2869, 0.0721, 0.826], ["O", 0.6169, 0.9885, 0.6616], ["Ca", 0.2034, 0.7671, 0.7596], ["O", 0.1519, 0.943, 0.6627], ["Ca", 0.0078, 0.1588, 0.6268], ["Ca", 0.2607, 0.5887, 0.7035], ["Al", 0.517, 0.2348, 0.9414], ["O", 0.6346, 0.5103, 0.653], ["Ca", 0.3798, 0.3606, 0.7132], ["Ca", 0.4954, 0.1707, 0.7627], ["O", 0.6999, 0.186, 0.7425], ["O", 0.7962, 0.6526, 0.9627], ["O", 0.1113, 0.7847, 0.7112], ["Al", 0.9377, 0.672, 0.724], ["O", 0.3096, 0.6831, 0.9609], ["O", 0.0278, 0.0583, 0.8555], ["O", 0.2175, 0.4875, 0.8582], ["Al", 0.6733, 0.9937, 0.9524], ["O", 0.9553, 0.2056, 0.7714], ["O", 0.1829, 0.9258, 0.8477], ["Ca", 0.1664, 0.2732, 0.8341], ["O", 0.1204, 0.2499, 0.8973], ["O", 0.2887, 0.7574, 0.8089], ["Ca", 0.9127, 0.1786, 0.7255], ["O", 0.497, 0.5179, 0.9639], ["Al", 0.121, 0.3062, 0.6804], ["O", 0.4751, 0.7019, 0.6582], ["Al", 0.5995, 0.9417, 0.8504], ["O", 0.2835, 0.7926, 0.6602], ["O", 0.6662, 0.9743, 0.917], ["Ca", 0.3402, 0.4995, 0.633], ["O", 0.258, 0.2713, 0.6724], ["Ca", 0.7512, 0.6649, 0.7798], ["Ca", 0.5369, 0.7519, 0.8957], ["Al", 0.4313, 0.9211, 0.8007], ["O", 0.8396, 0.2605, 0.9129], ["O", 0.0518, 0.0431, 0.9648], ["O", 0.3071, 0.4187, 0.8013], ["Ca", 0.0163, 0.1932, 0.9401], ["Ca", 0.9546, 0.821, 0.6332], ["O", 0.5077, 0.5003, 0.605], ["Al", 0.7513, 0.7641, 0.8377], ["O", 0.1271, 0.7794, 0.6048], ["O", 0.4318, 0.849, 0.7061], ["O", 0.3442, 0.228, 0.8442], ["O", 0.3845, 0.1606, 0.724], ["Al", 0.93, 0.4298, 0.926], ["O", 0.1329, 0.8364, 0.9631], ["Al", 0.072, 0.9285, 0.9435], ["Ca", 0.588, 0.8387, 0.6221], ["Ca", 0.4988, 0.7668, 0.7402], ["O", 0.8682, 0.4963, 0.7153], ["O", 0.0099, 0.9935, 0.6044], ["O", 0.1463, 0.3391, 0.716], ["Ca", 0.8154, 0.4132, 0.7565], ["O", 0.8928, 0.7591, 0.8541], ["Ca", 0.4378, 0.2769, 0.6475], ["Al", 0.1317, 0.7855, 0.6753], ["O", 0.5225, 0.1265, 0.9161], ["Al", 0.6629, 0.5141, 0.6179], ["O", 0.6838, 0.8464, 0.9645], ["O", 0.8694, 0.8596, 0.8108], ["Al", 0.0194, 0.9229, 0.8349], ["O", 0.3504, 0.6715, 0.6063], ["O", 0.991, 0.6458, 0.6586], ["O", 0.7908, 0.8813, 0.6503], ["Al", 0.4533, 0.8347, 0.672], ["O", 0.698, 0.8569, 0.8595], ["O", 0.8029, 0.6615, 0.6041], ["Ca", 0.4957, 0.3928, 0.8131], ["O", 0.8243, 0.1386, 0.9644], ["O", 0.6889, 0.0977, 0.8684], ["Al", 0.8272, 0.8765, 0.7268], ["Al", 0.7556, 0.7681, 0.9445], ["O", 0.1577, 0.3557, 0.6059], ["O", 0.5258, 0.9923, 0.9648], ["Al", 0.6699, 0.1293, 0.9025], ["Ca", 0.9366, 0.7426, 0.8963], ["O", 0.8538, 0.5312, 0.9182], ["Ca", 0.6401, 0.68, 0.681], ["O", 0.9064, 0.8791, 0.9262], ["O", 0.4614, 0.9314, 0.7659], ["O", 0.6729, 0.3462, 0.9614], ["Ca", 0.39, 0.6198, 0.8246], ["O", 0.8206, 0.7279, 0.7132], ["O", 0.7392, 0.8531, 0.7582], ["O", 0.7433, 0.9392, 0.7056], ["O", 0.8226, 0.1471, 0.6066], ["O", 0.1112, 0.4937, 0.9151], ["Ca", 0.2218, 0.1132, 0.8835], ["Ca", 0.6612, 0.1702, 0.6296], ["Ca", 0.1783, 0.4018, 0.7646], ["Ca", 0.5452, 0.0978, 0.705], ["O", 0.1777, 0.3743, 0.9626], ["O", 0.4349, 0.8153, 0.8632], ["O", 0.9974, 0.0157, 0.7312], ["O", 0.6483, 0.6545, 0.9193], ["Ca", 0.1381, 0.6084, 0.6308], ["Al", 0.7176, 0.4996, 0.9409], ["O", 0.4143, 0.071, 0.8059], ["Ca", 0.7895, 0.4565, 0.674], ["O", 0.1555, 0.4583, 0.6634]]}, "definitions": "The barrier for holes is the channel's valence edge less the insulator's, and that for electrons is the insulator's conduction edge less the channel's. By our own rule, the glass's valence edge passes over one filled level for every 20 anions, which in oxides usually puts it 0.2 to 0.7 eV under the highest, and with nitrogen can put it further. Its conduction edge passes over up to as many empty levels that are spread over fewer than ten atoms.", "run_times": ["r²SCAN and HSE06 on the channel's crystal (4 atoms): 11 s on 16 vCPUs (Intel Xeon).", "melt, quench and vibrations of the glass with PET-MAD, 6 runs (121 atoms): 2,445 to 3,901 s each on 4 vCPUs (AMD EPYC).", "r²SCAN relaxation of the glass in the DFT code, 6 runs (121 atoms): 90 to 848 s each on 16 vCPUs (AMD EPYC).", "levels of the glass in the DFT code, once with HSE06 and twice with dielectric-dependent PBE0, 6 runs (121 atoms): 281 to 535 s each on 16 vCPUs (AMD EPYC, Intel Xeon).", "melt and quench of the insulator on the channel with PET-MAD, 10 runs (298 atoms): 1,036 to 2,084 s each on 16 vCPUs (AMD EPYC, Intel Xeon).", "r²SCAN relaxation of the stack in the DFT code, 10 runs (388 atoms): 437 to 1,023 s each on 16 vCPUs (Intel Xeon)."]}